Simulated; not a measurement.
{"formula": "V2Cu3Sb4", "space_group": "P6_3/mmc", "property": "magnetocrystalline anisotropy and orbital moments", "method": {"name": "r²SCAN with spin–orbit coupling, in the projected form, by second variation, summed by tetrahedra", "program": "dft", "known_error": "On 20 ferromagnetic metals in our tests, given their measured structures and orders, it had the measured easy direction for 16 and the anisotropy constant within a factor of two for 10, but another order can reverse its sign. r²SCAN has no unique form for spins that can tilt. On 60 random magnets with small cells, in the DFT code but with smearing, older PAW data and coarser k-meshes, the spin–orbit part in its multicollinear form, which we trust less, differed from the projected form's by a median of 21%, and had the other sign for 6. In the projected form, second variation came within 10% of self-consistent runs for 56 of the 58 of those that had both."}, "notes": ["The anisotropy is for 0 K, and includes the dipolar energy. We haven't tested the orbital moments against measurements.", "The remaining notes are on the crystal's structure and ground state.", "r²SCAN can give a metal moments that are too large, or that the real one lacks, and can choose the wrong order."], "structure": {"cell": {"a": 8.548, "c": 5.295}, "sites": [["V", "2a", 0, 0, 0], ["V", "2c", "1/3", "2/3", 0.25], ["Cu", "6g", 0.5, 0, 0], ["Sb", "2d", "1/3", "2/3", 0.75], ["Sb", "6h", 0.1568, 0.3136, 0.25]], "relaxed_in": "r²SCAN", "starting_structure": "a calculated one from the Materials Project"}, "values": {"anisotropy_constant_MJ_per_m3": -0.1, "anisotropy_energy_meV_per_magnetic_atom": -0.054, "easy_plane_at_right_angles_to": "c", "direction_is_clear_of_the_k_point_error": true, "orbital_moments_μB": {"spins along c": {"V1": -0.027, "V2": -0.016, "Sb1": 0.005}, "spins along a": {"V1": -0.024, "V2": -0.017, "Sb1": 0.002}}}, "ground_state": {"method": "r²SCAN", "program": "dft", "energy_above_hull_meV_per_atom": 37, "magnetic_order": "antiferromagnetic"}, "notes_on_the_results": {"notes": ["In the calculated order, spins are opposed in all of the V1–V1 pairs at 2.65 Å. An element's sites are numbered as they come in the structure. The real crystal's pattern can be another.", "Spin–orbit coupling is added to the collinear state by second variation. In r²SCAN the spin moments within atomic spheres are V1 ±1.39, V2 ±1.02, Sb1 ±0.06 μB.", "The spins lie in the plane at right angles to c. Along c they cost 0.054 meV per magnetic atom more, so K = −0.102 MJ/m³, to within about 0.048 from the k-points and how they are summed.", "In meV per magnetic atom, the energy along a less that along c is made of −0.0353 from spin–orbit coupling in second variation with smearing, −0.0095 from removing the smearing and −0.0087 from the dipolar fields between the atoms (without a sample's shape). Half the change in each element's spin–orbit energy is V +0.0036, Cu +0.0003, Sb −0.0327. That splits what two elements cause together equally between them, and would add up to the first part if second order were exact.", "Orbital moments are means over a site's atoms, projected on orthogonalised (Löwdin) atomic orbitals, in second variation, and positive where parallel to the atom's spin.", "The dipolar part is summed over the spin density of the run without spin–orbit coupling. It leaves out each atom's field on itself, taking an atom to be all the points that lie nearest to it.", "In its projected form, r²SCAN sees the spin density only along the direction that is being tested, so a tilt of the spins away from that direction has no exchange field.", "The finest k-mesh has 1,400 points. The directions' energies are summed on it by tetrahedra, which have no smearing but converge more slowly with the k-mesh. The density, the spin and orbital moments and the elements' shares have a Gaussian smearing of 0.1 eV. The PAW data and the cutoff, of 495 eV, are the defaults of the DFT code."]}, "run_times": {"this_property": ["r²SCAN single point (18 atoms, 175 k-points, spin-polarised): 32 s on 8 vCPUs (Intel Xeon).", "NumPy and SciPy, dipolar sum over the spin density: 7 s on 8 vCPUs (Intel Xeon).", "r²SCAN single point with force-theorem magnetic anisotropy, continued from the converged state (18 atoms, 175 k-points, 1,400-point k-mesh for the non-self-consistent bands, spin-polarised): 6.7 min on 8 vCPUs (Intel Xeon).", "Together these used 59 vCPU-minutes."]}}